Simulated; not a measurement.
{"series": "Ru(chd)(CO)3* + O* → Ru(cyclo[CH2CHCHCHCHCH])(CO)3* + OH* (chd is 1,3-cyclohexadiene, C6H8) on Ru(0001)", "what_changes": "the layer that covers the face", "about": "These values are gathered from the members' own records, and the series may have further members that aren't given here. A pair of members is compared in the methods that have both. The methods disagree on it if two put it in opposite orders, each by more than any stated margin, and it's otherwise too close to tell if one is within that margin. Signs are counted likewise. A percentage is null where the mean size is within the margin. Agreement between methods doesn't show that they're right.", "quantities": [{"quantity": "the top above the reactants, in eV", "methods_and_checks": ["Plane-wave PAW DFT. rev-vdW-DF2 made the structures and vibrations, from starts that learned potentials proposed, and r²SCAN+rVV10, optB88-vdW and RPBE are single points on those structures. optB88-vdW is close kin to rev-vdW-DF2, so their agreement shows little. RPBE has no dispersion, so it binds large fragments too weakly, to the slab and to each other. A star marks what is adsorbed. Energies are electronic, with no zero-point energy unless they say so. PET-MAD ran with D3 dispersion. A covered cell keeps its whole layer, and no barrier to getting through that is counted. Against 15 barriers of small molecules on Ru, Rh, Ir and NiAl, derived from measurements (three are those of functionals that match molecular beams, one of them RPBE), the mean absolute error was 0.41 eV (46% of the mean size) in rev-vdW-DF2, 0.50 (55%) in r²SCAN+rVV10, 0.35 (39%) in optB88-vdW and 0.16 (18%) in RPBE. On average rev-vdW-DF2 put the 7 from the gas 0.56 eV (77%) too low, the 5 splittings on the surface 0.29 eV (31%) too low and the 3 recombinations 0.28 eV (22%) too high. In rev-vdW-DF2, 29 differences between them of over 0.2 eV (0.87 on average) were 58% off, and 86% had the right sign. So rev-vdW-DF2 missed our pass mark (0.2 eV and 25%, with differences under 50% off and 85% right in sign). RPBE met it. Trends between faces are barely tested. No measured case had a halogen, a precursor or a large ligand, or was on Mo or a silicide. That check is of clean faces. Among spectators only two values were checked, water's binding among O on Ru and CO's barrier to burning among O on Rh (with 0.44 of a layer, against the measured 0.5), and the mean absolute error was 0.18 eV (20% of the mean size) in rev-vdW-DF2, 0.33 (37%) in r²SCAN+rVV10, 0.18 (21%) in optB88-vdW and 0.27 (30%) in RPBE. These are too few for a pass."], "members": [{"member": "none", "rev-vdW-DF2": 1.74, "r²SCAN+rVV10": 1.84, "optB88-vdW": 1.75, "RPBE": 1.95}, {"member": "O*, 8 in the cell, or 5.0 a nm²", "rev-vdW-DF2": 1.42, "r²SCAN+rVV10": 1.68, "optB88-vdW": 1.29, "RPBE": 1.34}, {"member": "O*, 12 in the cell, or 7.5 a nm²", "rev-vdW-DF2": 1.57, "r²SCAN+rVV10": 1.53, "optB88-vdW": 1.52, "RPBE": 1.82}], "agreement": {"margin": 0.05, "all methods but RPBE": {"on_each_member's_sign": {"agree": 3, "disagree": 0}, "on_each_pair's_order": {"agree": 2, "disagree": 1}}, "all methods": {"on_each_member's_sign": {"agree": 3, "disagree": 0}, "on_each_pair's_order": {"agree": 2, "disagree": 1}}, "r²SCAN+rVV10 against rev-vdW-DF2": {"on_each_member's_sign": {"agree": 3, "disagree": 0}, "on_each_pair's_order": {"agree": 2, "disagree": 1}, "mean_difference": 0.107, "mean_absolute_difference_as_percent_of_the_mean_size": 8.5, "mean_absolute_difference_in_changes_between_members_as_percent_of_their_mean_size": 93.8}, "optB88-vdW against rev-vdW-DF2": {"on_each_member's_sign": {"agree": 3, "disagree": 0}, "on_each_pair's_order": {"agree": 3, "disagree": 0}, "mean_difference": -0.0567, "mean_absolute_difference_as_percent_of_the_mean_size": 4.0, "mean_absolute_difference_in_changes_between_members_as_percent_of_their_mean_size": 43.7}, "RPBE against rev-vdW-DF2": {"on_each_member's_sign": {"agree": 3, "disagree": 0}, "on_each_pair's_order": {"agree": 3, "disagree": 0}, "mean_difference": 0.127, "mean_absolute_difference_as_percent_of_the_mean_size": 11.4, "mean_absolute_difference_in_changes_between_members_as_percent_of_their_mean_size": 103.1}}}]}